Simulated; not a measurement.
{"formula": "MgW0.9Mo0.1O4", "space_group": "P2/c", "property": "random alloy", "of": {"alloy": "MgW1-xMoxO4", "x": 0.1}, "method": {"name": "r²SCAN on a special quasirandom cell of 120 atoms, at 0 K and without the entropy of mixing; the gap is HSE06's without spin–orbit coupling, self-consistent on one k-point, plus what a dense mesh adds in the end members, and with degenerate band edges averaged", "program": "The DFT code, and icet 4.0 for the arrangement"}, "notes": ["A point with no name holds a band edge of an end member, and in the alloy may lie on a valley's slope.", "In our tests two codes' mixing energies differed by up to 1.3 meV per atom, which here would be 0.09 eV in the interaction parameter.", "The cell holds only 2 Mo atoms, so it is a rough stand-in for a random alloy, above all for the bowing.", "The distances are means over each shared site's 6 nearest atoms.", "The formation energy is relative to hcp Mg, bcc Mo, bcc W and O₂ molecules.", "Coordinates of k are in the reciprocal axes of the conventional cell."], "values": {"band_gap_eV": 4.54, "band_gap_with_spin_orbit_eV": 4.53, "gap_type": "indirect", "valence_top_at": "near k = (0.31, 0, −0.3)", "conduction_bottom_at": "zone-boundary point k = (0, 0.5, 0)", "least_direct_gap_eV": 4.59, "gaps_to_the_conduction_edge_at_other_points_eV": {"near k = (0, 0.34, 0)": 4.67, "Γ": 4.77, "near k = (0.4, 0.29, 0.11)": 5.03}, "bowing_at_this_x_eV": 2.69, "end_members_gaps_in_this_structure_eV": {"MgWO4": 4.87, "MgMoO4": 3.95}, "mixing_energy_meV_per_atom": 0.0, "interaction_parameter_eV_per_shared_site": -0.002, "formation_energy_eV_per_atom": -2.638, "density_g_per_cm3": 6.67, "volume_Å3_per_atom": 10.92, "volume_above_vegards_law_percent": 0.0, "mean_nearest_neighbour_distances_Å": {"W–O": 1.94, "Mo–O": 1.95}}, "structure": {"cell": {"a": 4.685, "b": 5.688, "c": 4.919, "beta": 90.45}, "sites": [["Mg", "2e", 0, 0.1718, 0.25], [{"W": 0.9, "Mo": 0.1}, "2f", 0.5, 0.6833, 0.25], ["O", "4g", 0.2431, 0.1228, 0.5993], ["O", "4g", 0.2839, 0.3926, 0.063]], "relaxed_in": "r²SCAN", "starting_structure": "one between the relaxed MgWO4 and MgMoO4, both begun in the structure of MgWO4, which is a measured one from the Crystallography Open Database"}, "ground_state": {"method": "r²SCAN", "program": "dft", "energy_above_hull_meV_per_atom": 0}, "notes_on_the_results": {"notes": ["The structure is the supercell's average, in MgWO4's symmetry, and the atoms lie up to 0.03 Å from its sites. A learned potential took the relaxation's first steps, and DFT finished it."], "on_the_method": {"known_error": "In our tests on 35 oxides of early transition metals to which it gave over 4 eV, HSE06's gap was always wider than the measured one, mostly an edge of absorption, by 1.0 eV on average."}}, "run_times": {"this_property": ["r²SCAN single point, 3 runs (12 atoms): from 8 s (300 k-points) to 19 s (72 k-points, spin-polarised) on 4 vCPUs, summing to 39 s.", "r²SCAN relaxation (12 atoms, 72 k-points, 7 steps): 10 s on 4 vCPUs (Intel Xeon 6975P-C).", "r²SCAN single point with band energies, 3 runs (12 atoms, 72 k-points): from 5 s (bands at 30 k-points) to 30 s (bands at 163 k-points) on 4 vCPUs, summing to 40 s.", "r²SCAN+SOC single point with band energies (12 atoms, 48 k-points, bands at 14 k-points): 18 s on 4 vCPUs (Intel Xeon Platinum 8488C).", "The learned potential PET-MAD, first guess at the structure, which DFT may not use (12 atoms): 16 s on 4 vCPUs (AMD EPYC).", "r²SCAN single point, 4 runs (12 atoms): from 7 s (80 k-points) to 16 s (300 k-points) on 4 vCPUs, summing to 48 s.", "r²SCAN relaxation (12 atoms, 72 k-points, 6 steps): 18 s on 4 vCPUs (Intel Xeon).", "r²SCAN relaxation (120 atoms, 2×2×2 k-mesh, 6 steps): 80 s on 16 vCPUs (Intel Xeon).", "r²SCAN single point with band energies, 2 runs: 9 s (12 atoms, 72 k-points, bands at 139 k-points) and 64 s (120 atoms, 1 k-point, bands at 10 k-points) on 16 vCPUs (Intel Xeon).", "r²SCAN single point with band energies, 4 runs (12 atoms): from 6 s (10 k-points, bands at 8 k-points) to 10 s (72 k-points, bands at 20 k-points) on 4 vCPUs (Intel Xeon), summing to 31 s.", "The learned potential PET-MAD, relaxations of the shaken end members, with the choice of their supercell (120 atoms): 64 s on 4 vCPUs (AMD EPYC).", "HSE06 single point with band energies, 4 runs (12 atoms, bands at 8 k-points): from 11 s (48 k-points) to 20 s (72 k-points) on 16 vCPUs (Intel Xeon), summing to 62 s.", "icet and the learned potential PET-MAD, search for a special quasirandom structure, and its relaxation to start DFT from (120 atoms): 61 s on 4 vCPUs (AMD EPYC).", "r²SCAN+SOC single point with band energies, 2 runs (12 atoms, 10 k-points, bands at 8 k-points): 12 to 13 s each on 4 vCPUs (Intel Xeon).", "HSE06 single point with unfolded bands (120 atoms, 1 k-point, bands at 8 k-points): 35 min on 16 vCPUs (AMD EPYC).", "Together these used 11 vCPU-hours.", "Of these, the runs added for a random alloy's supercell (methods run: r²SCAN, a learned potential, HSE06, r²SCAN+SOC) used 11 vCPU-hours.", "A calculation may also rest on runs that weren't added for it.", "Its runs, timed or not, include those on its pure end members."]}}